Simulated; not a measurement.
{"formula": "SbI3", "space_group": "R-3", "property": "an error bar on a formation energy", "method": {"name": "BEEF-vdW's ensemble, starting from the crystal as relaxed in r²SCAN+rVV10", "program": "VASP 6.6.1", "settings": {"compare": "elements"}, "run_in": "BEEF-vdW", "as_run": ["Energies in BEEF-vdW, by VASP. Each spread is one standard deviation over its ensemble of functionals, with the structures and densities held.", "The crystal was relaxed again in BEEF-vdW, and its volume grew by 18.7%."], "by_quantity": ["formation energy: BEEF-vdW, with its ensemble's spread"], "in_general": "The crystal, its elements and competing phases are relaxed in BEEF-vdW, a trained functional with an ensemble of variants (Wellendorff et al., 2012). Of our 124 nonmagnetic compounds, 65% had a measured enthalpy within one spread. BEEF-vdW's formation enthalpies were 0.18 eV per atom too shallow for insulators, 0.12 for carbides, nitrides and borides, and about right for intermetallics. The spread misses errors that all variants share, as in NiO. VASP gives the energies, their parts, forces and stresses, and ASE makes the ensemble's members from the parts. Our own scripts step the structures to their minima, take differences between phases, and work out the members' spread and shares."}, "notes": ["Energies in BEEF-vdW, by VASP. Each spread is one standard deviation over its ensemble of functionals, with the structures and densities held.", "It wasn't set against any competing phase."], "caution": "Some of these results are doubtful; see the notes after them.", "values": {"formation_energy_in_BEEF-vdW_in_eV_per_atom": "-0.365 (relaxed again to a c axis 8% longer than its ground state's)", "spread_of_the_formation_energy_over_BEEF-vdW's_ensemble_in_eV_per_atom": "0.029 (relaxed again to a c axis 8% longer than its ground state's)"}, "structure": {"cell": {"a": 7.423, "c": 20.701}, "sites": [["Sb", "6c", 0, 0, 0.1683], ["I", "18f", 0.0057, 0.3366, 0.919]], "relaxed_in": "r²SCAN+rVV10", "starting_structure": "a measured one from the Crystallography Open Database"}, "notes_on_the_results": {"notes": ["The crystal was relaxed again in BEEF-vdW, and its volume grew by 18.7%.", "Formation energy: −0.365 eV per atom, with a spread of 0.029, from rhombohedral Sb (space group R-3m) and solid I₂ (space group Cmce).", "In BEEF-vdW the crystal relaxed again to a c axis 8% longer than its ground state's. So a difference from a value for the ground state's structure may be partly the structure's."], "on_the_method": {"uncertainty_of_the_calculation": {"formation energy": "0.03 eV per atom"}}}, "run_times": {"this_calculation": ["VASP, BEEF-vdW single point (8 atoms, 16 k-points, light settings): 11 s on 16 vCPUs (AMD EPYC).", "The learned potential PET-OMat, finite-difference Hessian to precondition DFT's relaxation, 3 runs (8 atoms): 14 to 16 s each on 4 vCPUs (AMD EPYC), summing to 44 s.", "VASP, BEEF-vdW relaxation, 3 runs (8 atoms): from 2.6 min (4×4×4 k-mesh, 3 steps) to 3.5 min (16 k-points, 10 steps) on 16 vCPUs, summing to 9.3 min.", "VASP, BEEF-vdW single point with its error ensemble, 3 runs: from 27 s (4 atoms, 108 k-points) to 79 s (2 atoms, 12×12×12 k-mesh) on 16 vCPUs, summing to 2.8 min.", "Together these used 3.3 vCPU-hours."]}}